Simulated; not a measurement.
{"formula": "Sc6OsZn5", "space_group": "Cmmm", "property": "Mössbauer parameters", "of": {"nucleus": "189Os"}, "method": {"name": "r²SCAN", "program": "dft", "known_error": "These runs use's own PAW data, which differ from the ground state's."}, "notes": ["The parameters are for atoms at rest. Velocities are for the γ ray of 36.2 keV. The coupling is eQVzz, for the ground level's tabulated quadrupole moment Q of +860 mb (Stone, IAEA, INDC(NDS)-0833, 2021).", "The isomer shift is against a source of ¹⁸⁹Ir, from the density at the nucleus by a straight line that is fitted to the measured shifts of 5 sites. So few sites, none of them in an alloy, make the known error itself unsure, and three of them are complex ions, which we calculated in salts of our own choice. We haven't compared this nucleus's calculated couplings with measured ones.", "Spin–orbit coupling is left out, which can move the gradients at and beside Os. In our tests it moved some heavy elements' by next to nothing, and Bi's in Bi₂Se₃ by over half."], "structure": {"cell": {"a": 4.658, "b": 13.972, "c": 6.667}, "sites": [["Sc", "4k", 0, 0, 0.2396], ["Sc", "8n", 0, 0.3376, 0.2433], ["Os", "2b", 0.5, 0, 0], ["Zn", "2c", 0.5, 0, 0.5], ["Zn", "4i", 0, 0.1664, 0], ["Zn", "4j", 0, 0.1671, 0.5]], "relaxed_in": "r²SCAN", "starting_structure": "a calculated one from the Alexandria database"}, "values": {"sites": {"Os": {"isomer_shift_mm_per_s": -1.59, "quadrupole_coupling_mm_per_s": 1.72, "Vzz_1e21_V_per_m2": 2.41, "asymmetry": 0.01, "Vzz_axis": "along c"}}}, "ground_state": {"method": "r²SCAN", "program": "dft", "energy_above_hull_meV_per_atom": 0, "magnetic_order": "none"}, "notes_on_the_results": {"notes": ["By Löwdin's projections in the DFT code, Os's d orbitals hold 7.32 electrons, and dxy + dx²−y² − (dxz + dyz)/2 − dz² is −0.02, with z along the axis of Vzz. These counts move charge from anions to cations, so they compare only between sites with like neighbours, and to about 0.03 electron. A positive imbalance makes Vzz more positive, but uneven p orbitals, which aren't counted, often outweigh it."]}, "run_times": {"this_property": ["r²SCAN single point with electric field gradients (12 atoms, 900 k-points): 2.6 min on 4 vCPUs (Intel Xeon).", "r²SCAN single point with electric field gradients on a coarser k-mesh as a check (12 atoms, 432 k-points): 31 s on 4 vCPUs (Intel Xeon).", "r²SCAN single point (12 atoms, 432 k-points): 16 s on 16 vCPUs (Intel Xeon).", "Together these used 17 vCPU-minutes."]}}